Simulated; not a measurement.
{"material": "amorphous Ge₅₃Zr₂₆Ti₁₆Pb₅ oxide", "family": "optical oxide films and glasses", "design": {"base": "Ge", "second": "Zr", "second_percent": 26, "third": "Ti", "third_percent": 16, "fourth": "Pb", "fourth_percent": 5}, "nominal_atomic_percent": {"Ge": 17.97, "O": 66.1, "Pb": 1.69, "Ti": 5.42, "Zr": 8.81}, "method": "One cell of this glass, which learned potentials quenched from the melt and DFT then relaxed. One cell's values scatter about the glass's. Springs kept the hot anions from pairing. So fast a quench leaves more disorder than a real glass has, and the composition may really crystallise or unmix. VASP then calculated the cells in r²SCAN+rVV10 at one k-point, without spin. A cell counts as relaxed if no force is over 0.15 eV/Å. A learned potential proposes how the ions follow a strain or a field, and directions in which it slides are pinned. That can leave one cell's modulus a fifth too high. The moduli are Voigt's averages, an upper bound. Neighbours are counted within 1.32 times the cation's usual distance to its three nearest anions, and their means are over the cations. The mean bond length averages each kind of bond's median. The formation energy is from the elements' crystals and molecules, whose runs had their own cutoff and k-meshes, with no correction. The electrons' responses are plain r²SCAN's. The spectrum is of independent electrons on a finer mesh, with the empty bands raised by HSE06's shift. Tauc's line is fitted where α is 30,000 to 200,000 per cm, and no gap is given where it ends well below the cells' lowest transitions. The index is at 633 nm, from ε∞ in a finite field, with that spectrum's dispersion.", "check_against_measurements": {"summary": "Against measurements on dense films and bulk glasses of oxides and oxynitrides, this method's mean error, and its root-mean-square error in a change, were: density 1% low and 5% (45 cases); Young's modulus 18% low and 21% (29 cases); index 1% high and 3% (34 cases); dielectric constant κ 3% low and 37% (76 cases); Tauc gap 13% low and 23% (31 cases, and 1 with no value). Over amorphous materials of all sorts, they were 1% high and 2% for 50 bond lengths, and 1% high and 13% for 53 coordination numbers. No formation energy or thermal conductivity was compared.", "properties": {"density": {"bar": "met", "least_change_taken_as_resolved": "12%"}, "Young's modulus": {"bar": "missed, with an error in a change of 21% (23% among films), against a bar of 11% and 64% for predicting no change", "least_change_taken_as_resolved": "26%"}, "refractive index": {"bar": "missed, with an error in a change of 4.1% among films, against a bar of 3.5% and 19% for predicting no change", "least_change_taken_as_resolved": "7%"}, "dielectric constant κ": {"bar": "missed, with an error in a change of 37% (45% among films), against a bar of 15% and 90% for predicting no change", "least_change_taken_as_resolved": "57%"}, "Tauc gap": {"bar": "missed, with an error in a change of 23%, against a bar of 9% and 39% for predicting no change", "least_change_taken_as_resolved": "26%"}, "mean bond length": {"bar": "missed, with an error in a change of 2.7% among films, against a bar of 2% and 22% for predicting no change", "least_change_taken_as_resolved": "4%"}, "mean coordination number": {"bar": "missed, with an error in a change of 13% (15% among films), against a bar of 10% and 69% for predicting no change", "least_change_taken_as_resolved": "17%"}}}, "atoms_in_the_cell": {"Ge": 18, "O": 67, "Pb": 1, "Ti": 6, "Zr": 9}, "density_g_per_cm3": 4.58, "youngs_modulus_gpa": 79.675, "mean_coordination": 5.059, "mean_bond_length_angstrom": 1.965, "formation_energy_ev_per_atom": -2.481, "static_dielectric_constant": 12.693, "refractive_index": 1.958, "tauc_gap_ev": 4.553, "bulk_modulus_gpa": 57.918, "shear_modulus_gpa": 31.35, "electronic_dielectric_constant": 3.706, "hse06_gap_between_levels_at_gamma_ev": 4.109, "failures": [], "structure_from_the_learned_potential": {"cubic_cell_side_angstrom": 11.042, "positions_angstrom": {"Ge": [[8.928, 10.173, 10.621], [2.97, 7.154, 7.274], [9.573, 1.557, 9.641], [4.549, 1.019, 7.706], [8.292, 7.786, 8.487], [3.758, 8.153, 3.523], [7.989, 1.061, 4.51], [0.858, 8.266, 5.228], [9.5, 10.188, 2.861], [0.332, 8.879, 1.04], [6.441, 7.292, 2.567], [1.044, 5.274, 9.044], [6.562, 10.254, 1.218], [7.894, 4.913, 1.665], [0.024, 3.112, 5.171], [2.73, 3.364, 11.032], [4.043, 5.98, 9.949], [3.085, 9.654, 0.791]], "O": [[2.995, 9.65, 9.922], [9.265, 4.819, 0.527], [9.026, 2.946, 8.817], [6.206, 0.897, 1.378], [4.719, 8.666, 4.905], [10.227, 7.535, 1.193], [3.316, 5.848, 6.15], [9.079, 10.927, 8.864], [1.896, 3.872, 9.468], [10.599, 7.232, 4.903], [5.179, 0.375, 9.219], [3.491, 4.993, 0.207], [9.323, 0.787, 3.367], [1.967, 8.263, 0.995], [0.535, 10.712, 7.903], [1.18, 4.383, 5.445], [8.563, 6.117, 9.0], [8.511, 9.879, 1.407], [6.751, 10.977, 4.103], [7.416, 8.702, 5.869], [1.575, 8.07, 6.823], [8.965, 8.331, 10.047], [8.743, 0.644, 6.044], [5.272, 10.964, 6.542], [10.82, 9.915, 10.758], [0.016, 2.896, 3.434], [5.933, 6.487, 6.383], [7.263, 2.608, 4.22], [8.875, 0.923, 0.052], [0.167, 6.138, 10.308], [8.964, 8.999, 3.952], [7.388, 6.651, 3.915], [0.245, 1.611, 9.814], [8.963, 4.655, 3.049], [0.725, 1.667, 5.834], [4.73, 7.465, 10.466], [4.606, 2.642, 7.156], [0.261, 9.92, 5.471], [8.643, 5.965, 6.054], [6.442, 4.081, 1.918], [2.072, 0.052, 0.768], [3.522, 9.668, 2.685], [4.216, 8.311, 7.716], [5.886, 2.851, 10.312], [4.346, 1.523, 3.832], [3.908, 2.609, 1.326], [1.007, 5.547, 2.941], [5.601, 4.447, 4.71], [9.491, 3.505, 5.777], [4.861, 5.26, 8.633], [9.428, 8.362, 7.281], [2.466, 6.461, 8.879], [1.278, 3.257, 1.032], [4.813, 9.957, 0.47], [2.796, 10.716, 5.166], [7.369, 6.572, 1.215], [4.702, 6.869, 2.756], [3.28, 4.191, 3.589], [0.142, 9.852, 2.501], [10.977, 5.093, 7.77], [6.285, 9.007, 2.448], [2.814, 0.598, 7.785], [7.129, 4.078, 6.846], [6.668, 8.392, 8.337], [2.221, 7.536, 4.188], [3.163, 1.834, 10.151], [7.027, 9.878, 10.559]], "Pb": [[2.083, 1.414, 2.645]], "Ti": [[9.577, 6.596, 10.829], [2.216, 5.339, 4.356], [5.819, 8.165, 6.475], [5.083, 1.591, 10.936], [1.606, 0.177, 6.337], [8.7, 7.602, 5.112]], "Zr": [[5.048, 3.217, 3.117], [4.845, 10.808, 4.602], [9.024, 4.52, 7.617], [9.802, 10.348, 7.006], [5.15, 4.528, 6.806], [10.934, 4.3, 2.062], [5.088, 9.246, 9.539], [1.733, 0.325, 9.644], [7.644, 4.568, 4.835]]}}, "structure_relaxed_by_dft": {"cubic_cell_side_angstrom": 11.024, "positions_angstrom": {"Ge": [[8.919, 10.143, 10.612], [2.966, 7.153, 7.255], [9.55, 1.543, 9.614], [4.551, 1.011, 7.69], [8.285, 7.772, 8.477], [3.747, 8.127, 3.507], [7.97, 1.075, 4.499], [0.842, 8.252, 5.199], [9.5, 10.187, 2.874], [0.342, 8.848, 1.044], [6.431, 7.276, 2.545], [1.045, 5.26, 9.021], [6.563, 10.253, 1.238], [7.875, 4.884, 1.634], [0.025, 3.111, 5.179], [2.731, 3.352, 11.017], [4.039, 5.981, 9.942], [3.088, 9.649, 0.788]], "O": [[3.002, 9.636, 9.905], [9.253, 4.793, 0.504], [8.986, 2.936, 8.802], [6.205, 0.922, 1.385], [4.713, 8.633, 4.893], [10.21, 7.504, 1.206], [3.324, 5.849, 6.128], [9.059, 10.902, 8.84], [1.905, 3.858, 9.441], [10.573, 7.195, 4.886], [5.198, 0.388, 9.206], [3.484, 4.991, 0.216], [9.315, 0.815, 3.356], [1.983, 8.239, 1.001], [0.527, 10.677, 7.883], [1.204, 4.363, 5.46], [8.542, 6.1, 9.001], [8.498, 9.859, 1.428], [6.74, 10.957, 4.087], [7.415, 8.718, 5.885], [1.567, 8.063, 6.797], [8.96, 8.312, 10.041], [8.721, 0.679, 6.037], [5.269, 10.927, 6.525], [10.813, 9.893, 10.746], [0.02, 2.898, 3.439], [5.94, 6.484, 6.378], [7.223, 2.615, 4.195], [8.88, 0.913, 0.063], [0.17, 6.123, 10.294], [8.966, 9.035, 4.007], [7.381, 6.657, 3.904], [0.244, 1.617, 9.768], [8.936, 4.636, 3.033], [0.697, 1.656, 5.859], [4.738, 7.461, 10.473], [4.59, 2.631, 7.124], [0.246, 9.908, 5.446], [8.619, 5.965, 6.051], [6.407, 4.083, 1.894], [2.052, 0.053, 0.77], [3.522, 9.655, 2.68], [4.216, 8.307, 7.708], [5.868, 2.888, 10.292], [4.321, 1.502, 3.818], [3.916, 2.607, 1.318], [1.005, 5.538, 2.955], [5.587, 4.457, 4.695], [9.463, 3.513, 5.761], [4.849, 5.266, 8.614], [9.429, 8.334, 7.27], [2.463, 6.462, 8.866], [1.274, 3.255, 1.031], [4.818, 9.967, 0.475], [2.786, 10.676, 5.159], [7.365, 6.558, 1.196], [4.69, 6.842, 2.738], [3.27, 4.163, 3.581], [0.16, 9.821, 2.515], [10.954, 5.085, 7.746], [6.266, 8.994, 2.458], [2.812, 0.587, 7.775], [7.109, 4.073, 6.822], [6.661, 8.383, 8.331], [2.21, 7.523, 4.172], [3.163, 1.818, 10.132], [7.023, 9.859, 10.554]], "Pb": [[2.053, 1.4, 2.67]], "Ti": [[9.561, 6.577, 10.815], [2.218, 5.325, 4.351], [5.814, 8.163, 6.468], [5.089, 1.602, 10.916], [1.601, 0.172, 6.337], [8.681, 7.598, 5.113]], "Zr": [[5.04, 3.201, 3.108], [4.83, 10.775, 4.579], [8.993, 4.514, 7.607], [9.766, 10.326, 6.972], [5.135, 4.523, 6.785], [10.919, 4.293, 2.055], [5.098, 9.238, 9.538], [1.727, 0.32, 9.625], [7.633, 4.575, 4.811]]}}, "run_times": ["melt and quench on the learned potential PET-MAD-S 1.6 (with VASP's single points, to correct its pressure), 6 runs (100 to 101 atoms): 8,099 to 10,100 s each on 4 vCPUs (AMD EPYC).", "r²SCAN+rVV10 relaxation in VASP, 6 runs (100 to 101 atoms): 725 to 3,353 s each on 16 vCPUs (AMD EPYC, Intel Xeon).", "r²SCAN response to a field in VASP, 4 runs (100 to 101 atoms): 1,702 to 4,806 s each on 16 vCPUs (AMD EPYC, Intel Xeon).", "r²SCAN+rVV10 force constants in VASP, 4 runs (100 to 101 atoms): 1,201 to 2,328 s each on 16 vCPUs (AMD EPYC, Intel Xeon).", "r²SCAN+rVV10 elastic constants in VASP, 6 runs (100 to 101 atoms): 1,794 to 3,879 s each on 16 vCPUs (AMD EPYC).", "HSE06 levels in VASP, 4 runs (100 to 101 atoms): 204 to 621 s each on 16 vCPUs (AMD EPYC).", "r²SCAN optical spectrum in VASP, 4 runs (100 to 101 atoms): 1,023 to 1,403 s each on 16 vCPUs (AMD EPYC, Intel Xeon)."]}